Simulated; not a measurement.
{"material": "ZrVSi on GaN(0001)", "family": "contacts to nitride semiconductors", "design": {"semiconductor": "GaN", "face": "(0001)", "contact": "ZrVSi"}, "name": "ZrVSi on GaN(0001)", "semiconductor": "GaN", "semiconductor_face": "(0001)", "contact": "ZrVSi", "contact_structure": "relaxed from COD 9008332", "contact_space_group": "P4/nmm", "spin": "none, so any magnetic order is left out", "terminating_element": null, "segregated_element": null, "method": "Periodic cells of alternating semiconductor and contact, each with two interfaces and its own orientation of the contact, which takes the strain. The learned potential PET-MAD chose each cell's endings and arrangement. Our DFT code then relaxed all but the semiconductor's middle in r²SCAN (PAW, 480 eV). A barrier joins r²SCAN's Fermi level to the bulk's HSE06 band edges through the electrostatic potential in that middle, with spin–orbit coupling in the valence edge. It is the named face's, and the interface energy is the mean of that face's and the opposite one's. The interface energy is against the bulk semiconductor and the strained contact, whose strain energy is the learned potential's, at the chemical potentials given, which are in the middle of any range that is left free, and against the pure element for any added atoms. That with no reservoir has each cell at the potentials that favour it least, of those that the two crystals allow. A relaxation has settled once its forces are under 0.12 eV/Å and the next step promises under 0.03 eV, or once they are under 0.35 eV/Å and two steps have gained under 0.03 eV.", "check_against_measurements": {"summary": "This method failed its comparison with measurements on such contacts. Against published electron barriers of 13 contacts on GaN and AlN, it was 1.16 eV off (root mean square), though studies of n-type and p-type layers differ by more than that among themselves. Within one study, the difference between two contacts was 1.00 eV off, which is worse than the 0.42 eV of predicting none. AlGaN₂, BN, most compounds and interface energies are unchecked. That comparison came before the search was made to favour stoichiometric faces, and a rerun of most of its cases was still worse than predicting none. The calculated gaps of GaN and AlN are 3.15 and 5.61 eV, against a measured 3.43 (Liu et al., MRS Proceedings) and 6.02 (Physical Review B 82, 075208, 2010). So these values are this method's, and aren't known to be a real contact's.", "properties": {}}, "notes": ["with one cell, the barrier is that of the arrangement found, and another search could give a different one", "on this polar face the barrier is rough, as the potential's slope in the semiconductor's middle is followed in a straight line to the face", "every interface is clean and at 0 K; the search lets the outer 3 to 4 Å of each crystal mix, which for a reactive metal can take up most or all of the contact, as that may be only 11 Å thick", "the search is short and can miss the lowest arrangement, and the barriers have no image lowering or band bending", "the k-mesh is shifted to leave out the zone's centre, so states at a band's very edge aren't sampled; a negative barrier means that the Fermi level lies in the band, and its size is rough", "VASP supplied the band edges' small steps from the k-mesh to the true extrema, and the spin–orbit shift", "in choosing the cells, any more or less N than a stoichiometric face has was priced at whichever end of the semiconductor's range of chemical potentials favours it least", "the search could add or remove outer atoms, so the element that meets the contact needn't be the one that usually ends this face"], "caution": "Some of these results are doubtful; see the notes after them.", "electron_barrier_eV": 0.35, "hole_barrier_eV": 2.81, "hse06_band_gap_eV": 3.15, "interface_energy_J_per_m2": 0.87, "interface_energy_with_no_reservoir_J_per_m2": 2.94, "values_are": "means over the cells", "cells_without_a_result": 0, "barrier_standard_error_eV": 0.27, "barrier_standard_error_is": "from the 0.27 eV by which such a contact's cells usually scatter", "chemical_potentials_against_the_elements_eV": {"Ga": -0.65, "N": -0.65, "Zr": -0.81, "V": -0.81, "Si": -0.81}, "cells": [{"contact_face": "(001)", "contact_strains_percent": [6.2, 2.1], "area_angstrom2": 44.0, "formula": "Ga40N45Si14V12Zr18", "electron_barrier_eV": 0.35, "hole_barrier_eV": 2.81, "interface_energy_J_per_m2": 0.87, "rough_electron_barrier_at_the_opposite_face_eV": 0.58, "depth_of_the_deepest_atom_whose_bonding_differs_from_the_bulks_angstrom": 5.2, "k_mesh": [6, 4, 1], "largest_force_eV_per_angstrom": 0.054, "relaxation_settled": true, "thickest_mixed_layer_angstrom": 0.8, "contact_atoms": 44, "contact_atoms_over_3.6_angstrom_from_the_semiconductors": 28, "structure_from_the_learned_potential": {"lattice_angstrom": [[0.0, 5.523, 0.0], [-7.971, -2.761, 0.0], [-1.212, -1.896, 39.733]], "species": ["Zr", "Zr", "Zr", "N", "Zr", "Zr", "Zr", "Si", "Si", "N", "N", "N", "N", "N", "Ga", "Ga", "Ga", "Ga", "Ga", "N", "N", "N", "N", "N", "Ga", "Ga", "Ga", "Ga", "Ga", "N", "N", "N", "N", "N", "Ga", "Ga", "Ga", "Ga", "Ga", "N", "N", "N", "N", "N", "Ga", "Ga", "Ga", "Ga", "Ga", "N", "N", "N", "N", "N", "Ga", "Ga", "Ga", "Ga", "Ga", "N", "N", "N", "N", "N", "Ga", "Ga", "Ga", "Ga", "Ga", "N", "N", "N", "N", "N", "Ga", "Ga", "Ga", "Ga", "Ga", "Ga", "Ga", "Ga", "N", "N", "N", "Ga", "Ga", "N", "N", "N", "N", "Zr", "Zr", "Zr", "N", "N", "Zr", "Zr", "Zr", "Si", "Si", "Si", "V", "V", "V", "V", "V", "V", "Si", "Si", "Si", "Zr", "Zr", "Zr", "Zr", "Zr", "Zr", "Si", "Si", "Si", "V", "V", "V", "V", "V", "V", "Si", "Si", "Si"], "cartesian_positions_angstrom": [[-1.494, 0.151, -15.206], [-6.823, 0.037, -15.086], [-4.146, 2.806, -15.089], [-3.49, 3.388, -13.028], [-1.482, 2.748, -12.998], [-3.662, -0.058, -12.983], [-7.469, 2.676, -12.969], [-6.371, -0.231, -12.416], [-5.002, 3.009, -12.275], [-3.212, 0.029, -10.798], [-1.566, 2.744, -10.792], [-7.947, 2.741, -10.79], [-6.384, -0.001, -10.621], [-4.775, 2.776, -10.552], [-1.597, 4.604, -10.157], [-0.03, 1.799, -10.061], [-3.128, 1.834, -10.062], [-6.419, 1.844, -9.981], [-4.738, -0.858, -9.955], [-1.596, 4.604, -8.182], [-0.002, 1.834, -8.121], [-3.176, 1.84, -8.123], [-6.384, 1.837, -8.07], [-4.772, -0.909, -8.053], [-1.59, 2.776, -7.475], [-0.02, -0.001, -7.456], [-3.16, 0.008, -7.449], [-4.771, 2.754, -7.446], [-6.388, -0.008, -7.431], [-6.381, -0.002, -5.5], [-3.18, 0.001, -5.512], [-4.778, 2.759, -5.509], [-0.005, -0.001, -5.517], [-1.592, 2.767, -5.528], [-0.005, 1.84, -4.862], [-4.779, -0.919, -4.864], [-6.377, 1.844, -4.863], [-1.592, 4.601, -4.859], [-3.182, 1.843, -4.864], [0.0, 1.841, -2.917], [-4.783, -0.92, -2.917], [-6.377, 1.841, -2.917], [-1.594, 4.602, -2.917], [-3.188, 1.841, -2.917], [-6.377, 0.0, -2.277], [-3.188, 0.0, -2.277], [-4.783, 2.761, -2.277], [0.0, 0.0, -2.277], [-1.594, 2.761, -2.277], [-6.377, 0.0, -0.32], [-3.188, 0.0, -0.32], [-4.783, 2.761, -0.32], [0.0, 0.0, -0.32], [-1.594, 2.761, -0.32], [0.0, 1.841, 0.32], [-4.783, -0.92, 0.32], [-6.377, 1.841, 0.32], [-1.594, 4.602, 0.32], [-3.188, 1.841, 0.32], [0.0, 1.841, 2.277], [-4.783, -0.92, 2.277], [-6.377, 1.841, 2.277], [-1.594, 4.602, 2.277], [-3.188, 1.841, 2.277], [-6.377, 0.0, 2.917], [-3.188, 0.0, 2.917], [-4.783, 2.761, 2.917], [0.0, 0.0, 2.917], [-1.594, 2.761, 2.917], [-6.356, -0.045, 4.856], [-3.18, 0.02, 4.954], [-4.796, 2.783, 4.944], [0.0, 0.003, 4.834], [-1.629, 2.729, 4.867], [-0.008, 1.834, 5.438], [-4.754, -0.902, 5.594], [-6.407, 1.818, 5.533], [-1.561, 4.591, 5.545], [-3.232, 1.86, 5.594], [-0.073, 5.532, 7.8], [-6.46, 0.5, 7.65], [-1.574, 3.242, 7.679], [-3.252, 2.142, 7.699], [-4.789, -0.62, 7.693], [-0.035, 1.966, 7.497], [-4.833, 3.163, 8.557], [-3.239, 0.402, 8.568], [-6.533, 2.158, 8.951], [-1.556, 4.913, 8.977], [-4.46, 3.043, 10.567], [-3.628, 0.283, 10.582], [-0.053, 0.774, 10.62], [-5.487, 1.122, 10.61], [-2.598, 3.879, 10.62], [-1.43, 2.193, 11.091], [-6.654, -0.566, 11.094], [-5.353, 3.8, 12.446], [-2.722, 1.032, 12.452], [-8.024, 0.615, 12.527], [-2.717, 3.819, 13.46], [-5.361, 1.06, 13.457], [-8.021, -2.087, 13.474], [-6.675, 2.247, 15.158], [-4.06, -0.324, 15.096], [-1.383, 2.242, 15.051], [-6.696, -0.518, 15.051], [-4.018, 2.434, 15.097], [-1.402, 5.008, 15.157], [-8.024, 0.847, 16.825], [-5.363, 3.727, 16.826], [-2.712, 0.966, 16.829], [-5.366, 0.952, 17.591], [-2.71, 3.715, 17.592], [-8.023, -1.89, 17.587], [-8.022, 0.904, 19.674], [-5.362, 3.693, 19.673], [-2.708, 0.943, 19.68], [-5.374, 0.929, 20.43], [-2.707, 3.702, 20.431], [-8.014, -1.854, 20.422], [-6.705, 2.286, 22.17], [-4.058, -0.443, 22.143], [-1.351, 2.315, 22.136], [-6.701, -0.478, 22.166], [-4.061, 2.336, 22.142], [-1.357, 5.065, 22.153], [-8.022, 0.903, 23.921], [-5.372, 3.687, 23.909], [-2.706, 0.965, 23.822]]}, "structure_relaxed_in_r2scan": {"lattice_angstrom": [[0.0, 5.523, 0.0], [-7.971, -2.761, 0.0], [-1.183, -1.883, 39.795]], "species": ["Zr", "Zr", "Zr", "N", "Zr", "Zr", "Zr", "Si", "Si", "N", "N", "N", "N", "N", "Ga", "Ga", "Ga", "Ga", "Ga", "N", "N", "N", "N", "N", "Ga", "Ga", "Ga", "Ga", "Ga", "N", "N", "N", "N", "N", "Ga", "Ga", "Ga", "Ga", "Ga", "N", "N", "N", "N", "N", "Ga", "Ga", "Ga", "Ga", "Ga", "N", "N", "N", "N", "N", "Ga", "Ga", "Ga", "Ga", "Ga", "N", "N", "N", "N", "N", "Ga", "Ga", "Ga", "Ga", "Ga", "N", "N", "N", "N", "N", "Ga", "Ga", "Ga", "Ga", "Ga", "Ga", "Ga", "Ga", "N", "N", "N", "Ga", "Ga", "N", "N", "N", "N", "Zr", "Zr", "Zr", "N", "N", "Zr", "Zr", "Zr", "Si", "Si", "Si", "V", "V", "V", "V", "V", "V", "Si", "Si", "Si", "Zr", "Zr", "Zr", "Zr", "Zr", "Zr", "Si", "Si", "Si", "V", "V", "V", "V", "V", "V", "Si", "Si", "Si"], "cartesian_positions_angstrom": [[-1.511, 0.138, -15.198], [-6.867, 0.013, -15.041], [-4.142, 2.79, -15.087], [-3.523, 3.339, -13.024], [-1.514, 2.744, -13.022], [-3.635, -0.086, -12.999], [-7.488, 2.642, -12.979], [-6.287, -0.326, -12.422], [-5.049, 3.093, -12.254], [-3.216, 0.032, -10.76], [-1.567, 2.742, -10.8], [-7.952, 2.752, -10.768], [-6.39, -0.001, -10.617], [-4.773, 2.782, -10.54], [-1.6, 4.609, -10.18], [-0.029, 1.811, -10.064], [-3.134, 1.841, -10.073], [-6.416, 1.846, -10.004], [-4.745, -0.85, -9.959], [-1.597, 4.601, -8.164], [-0.007, 1.833, -8.102], [-3.176, 1.84, -8.108], [-6.384, 1.837, -8.068], [-4.777, -0.907, -8.037], [-1.593, 2.775, -7.479], [-0.02, -0.005, -7.468], [-3.162, 0.006, -7.458], [-4.774, 2.754, -7.459], [-6.392, -0.005, -7.441], [-6.382, -0.002, -5.495], [-3.18, 0.002, -5.505], [-4.78, 2.758, -5.505], [-0.005, -0.001, -5.511], [-1.594, 2.767, -5.517], [-0.006, 1.84, -4.871], [-4.779, -0.92, -4.874], [-6.379, 1.843, -4.872], [-1.592, 4.601, -4.867], [-3.184, 1.843, -4.871], [0.0, 1.841, -2.917], [-4.783, -0.92, -2.917], [-6.377, 1.841, -2.917], [-1.594, 4.602, -2.917], [-3.188, 1.841, -2.917], [-6.377, 0.0, -2.277], [-3.188, 0.0, -2.277], [-4.783, 2.761, -2.277], [0.0, 0.0, -2.277], [-1.594, 2.761, -2.277], [-6.377, 0.0, -0.32], [-3.188, 0.0, -0.32], [-4.783, 2.761, -0.32], [0.0, 0.0, -0.32], [-1.594, 2.761, -0.32], [0.0, 1.841, 0.32], [-4.783, -0.92, 0.32], [-6.377, 1.841, 0.32], [-1.594, 4.602, 0.32], [-3.188, 1.841, 0.32], [0.0, 1.841, 2.277], [-4.783, -0.92, 2.277], [-6.377, 1.841, 2.277], [-1.594, 4.602, 2.277], [-3.188, 1.841, 2.277], [-6.377, 0.0, 2.917], [-3.188, 0.0, 2.917], [-4.783, 2.761, 2.917], [0.0, 0.0, 2.917], [-1.594, 2.761, 2.917], [-6.351, -0.036, 4.841], [-3.179, 0.025, 4.935], [-4.793, 2.786, 4.928], [0.003, 0.014, 4.832], [-1.625, 2.734, 4.85], [-0.003, 1.854, 5.442], [-4.752, -0.897, 5.601], [-6.401, 1.822, 5.539], [-1.563, 4.592, 5.544], [-3.228, 1.866, 5.603], [-0.048, 5.526, 7.813], [-6.431, 0.493, 7.677], [-1.574, 3.237, 7.709], [-3.237, 2.151, 7.665], [-4.775, -0.615, 7.663], [-0.02, 1.974, 7.47], [-4.832, 3.176, 8.591], [-3.209, 0.416, 8.596], [-6.5, 2.122, 8.934], [-1.55, 4.877, 8.952], [-4.484, 3.066, 10.566], [-3.58, 0.306, 10.56], [-0.048, 0.761, 10.633], [-5.466, 1.089, 10.615], [-2.595, 3.854, 10.623], [-1.407, 2.218, 11.106], [-6.655, -0.542, 11.108], [-5.399, 3.762, 12.45], [-2.661, 1.0, 12.454], [-8.018, 0.651, 12.526], [-2.736, 3.781, 13.47], [-5.329, 1.019, 13.47], [-8.02, -2.069, 13.491], [-6.678, 2.24, 15.156], [-4.037, -0.348, 15.123], [-1.384, 2.238, 15.07], [-6.682, -0.521, 15.062], [-4.028, 2.413, 15.114], [-1.386, 4.993, 15.154], [-8.017, 0.844, 16.837], [-5.363, 3.709, 16.84], [-2.701, 0.95, 16.842], [-5.358, 0.931, 17.609], [-2.706, 3.697, 17.605], [-8.02, -1.901, 17.615], [-8.022, 0.89, 19.686], [-5.359, 3.686, 19.688], [-2.703, 0.934, 19.688], [-5.368, 0.926, 20.472], [-2.703, 3.691, 20.464], [-8.013, -1.876, 20.469], [-6.691, 2.27, 22.23], [-4.045, -0.44, 22.187], [-1.345, 2.293, 22.176], [-6.692, -0.491, 22.204], [-4.051, 2.339, 22.176], [-1.366, 5.044, 22.198], [-8.015, 0.885, 23.952], [-5.37, 3.684, 23.948], [-2.699, 0.959, 23.859]]}}], "notes_on_the_results": {"notes": ["in cell 1 one or more of the contact's atoms have at least four N neighbours, as in their nitride, which the mixed layer's thickness can miss; the barrier is that of this reacted interface", "in cell 1 the two interfaces together hold much more N than the semiconductor's formula gives, as the search could add and remove atoms; a real contact with less N to draw on could have another barrier", "the search could add or remove atoms at the chemical potentials given, as if from a reservoir, and the interface energy includes what that gained; had the two crystals been their only source, with pure elements left over, the same cells would give 2.94 J/m², or less if those elements reacted in turn"]}, "run_times": ["structure search with the learned potential PET-MAD (129 atoms): 740 s on 16 vCPUs (AMD EPYC).", "r²SCAN relaxation in our DFT code (129 atoms): 316 s on 16 vCPUs (AMD EPYC).", "r²SCAN single point in our DFT code (129 atoms): 651 s on 16 vCPUs (AMD EPYC)."]}